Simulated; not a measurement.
{"formula": "Y6Rh5Ir", "space_group": "Cmmm", "property": "Bader charges", "method": {"name": "r²SCAN, with Bader's analysis of the density", "program": "our DFT code", "known_error": "In our tests on over 100 crystals, our DFT code's and VASP's mean charges of an element differed by 0.01 e in the median, and by about 0.3 e at most, in perchlorates, where our DFT code's match a calculation with all the electrons."}, "notes": ["Sites are numbered by element in the order of the structure's list, and are given only where an element's atoms differ by 0.05 e or more.", "A Bader charge is not an oxidation state: in a salt it's usually smaller, and in an alloy it also counts how the atoms share the space.", "Our own script averages the atoms' charges, and gives any maximum of the density on a bond between two like atoms of a non-metal or metalloid to those atoms.", "Electrons between the atoms, as in an electride, count as an atom's unless the density has a maximum there.", "The values leave out spin–orbit coupling."], "structure": {"cell": {"a": 4.831, "b": 14.516, "c": 6.821}, "sites": [["Y", "4k", 0, 0, 0.2511], ["Y", "8n", 0, 0.3339, 0.2504], ["Rh", "2b", 0.5, 0, 0], ["Rh", "4i", 0, 0.1666, 0], ["Rh", "4j", 0, 0.168, 0.5], ["Ir", "2c", 0.5, 0, 0.5]], "relaxed_in": "r²SCAN", "starting_structure": "a calculated one from the Alexandria database"}, "values": {"mean_charges_e": {"Y": 1.63, "Rh": -1.56, "Ir": -1.98}, "charges_of_unlike_sites_e": {"Rh1": -1.52, "Rh2": -1.61, "Rh3": -1.52}, "mean_basin_volumes_Å3": {"Y": 14.4, "Rh": 25.0, "Ir": 27.8}}, "ground_state": {"method": "r²SCAN", "program": "our DFT code", "energy_above_hull_meV_per_atom": 1, "magnetic_order": "none"}, "run_times": {"this_property": ["Our DFT code, r²SCAN single point with Bader charges (12 atoms, 420 k-points): 16 s on 16 vCPUs (AMD EPYC)."]}}